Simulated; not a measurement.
{"property": "binding energies and charge levels of a defect pair", "host": "silicon", "formula": "Si", "space_group": "Fd-3m", "defect": "C on a site of Si next to P on a site of Si", "symbol": "C_Si–P_Si", "method": "The defects' values and the gaps are calculated by DFT, and not measured. The main ones are the hybrid HSE06's, with r²SCAN's beside them where those were obtained. The program is the DFT code, a plane-wave PAW code, at 420 eV, with one mean-value k-point in each supercell. In every functional the cell is held at r²SCAN's lattice, and the host's sites and the distances between them are r²SCAN's. At each charge r²SCAN relaxed many starts in the small cell (sites, bonds made or broken, spins and random moves), and the best of those in the main cell. HSE06 then relaxed the best few at the charges that might be stable, with further starts where a carrier might settle on one atom. In the main cell the lowest states' energies add r²SCAN's change from that k-point to a 2×2×2 mesh. Charged cells have Kumagai and Oba's correction (Phys. Rev. B 89, 195205), by our own code, with the static permittivity. Band edges are the perfect crystal's in the same functional, a hybrid's from a coarse mesh plus r²SCAN's change to a fine one, and they aren't shifted to the measured gap. As a check of the size, r²SCAN's lowest structures were relaxed again in the large cell. There is no spin–orbit coupling, dispersion term or vibrational energy. Each run's spin is collinear and fixed. Open shells with no net spin were tried only on dangling bonds in a covalent crystal, or where some moments had turned over by themselves. Holes on separate anions were mostly tried only with parallel spins, so their net spin is undecided.", "known_error": "Against 60 measured levels of pairs, most of them in Si and none a deep one in an oxide, this method's HSE06 missed by 0.09 eV on average and by at most 0.42, so close levels or spins may be in the wrong order, and 14 of the 60 came out metastable or at or beyond a band's edge. Against 18 measured binding energies HSE06 missed by 0.21 eV on average and by at most 0.74, nearly always binding too strongly. Other functionals' values weren't checked against measurements. Levels in wide-gap oxides and nitrides are probably less sure, since they move with the share of exact exchange. The large cell moved about 95% of r²SCAN's levels and bindings by 0.09 eV or less, though it tends to move a layered host's further. Searching 61 defects again, with three times the random moves, found a lower state in HSE06 for 5 of them, by 0.2 to 0.5 eV, and at 7 of 183 stable charges.", "definitions": "The two parts are nearest neighbours of their kinds of site, and an interstitial lies beside its partner or on an atom beside it. A binding energy is the separate parts' energy less the pair's, so it's positive where they attract. At a fixed charge the parts share it in the cheapest way that their counted states allow, which may leave a hole (h⁺) or an electron (e⁻) to the crystal. At a given Fermi level each has its own stable charge, and electrons come and go at that level. A neutral defect is the lowest of its neutral state and its charged ones with their carriers given to the crystal, at the band's edge or self-trapped. Each charge has the lowest sites, shape and spin that were found for it, so a level may join states on unlike sites. Levels are thermodynamic. Stable charges, structures and unlabelled values are HSE06's. A level at or just beyond an edge is of a localised state, and may lie inside the real gap, above all where HSE06's is too narrow. Another functional's values are for the same charges, from its own valence band, and may lie outside its own gap. They're left out where no such state was obtained in it, or its lowest isn't counted. A state isn't counted if a carrier has over 30% of its weight spread on the far half of the atoms, so shallow, hydrogen-like levels are missing, and such a donor or acceptor shows as charged across the gap. Nor is one in which the host breaks down at an extreme charge, by joining its anions with more holes than the parts bring or by further atoms leaving their sites, though most that have a milder charge's shape do count, as do most pairs with v_O at +2. Such states weren't searched in full. A state's energy is its cell's less the perfect cell's, with its electrons exchanged at the valence band's top and no reservoir for its atoms. Its nearest atoms are in Å from its middle. An atom's moment is the spin in its share of the cell, which can be a neighbour's dangling bond's. A small v is a vacancy.", "notes_with_values_in_HSE06_unless_they_name_another_method": [], "band_gap_eV": {"HSE06": 1.14, "r2SCAN": 0.77}, "binding_energies": {"at_fixed_charge": [{"reaction": "C_Si(0) + P_Si(+1) → C_Si–P_Si(+1)", "binding_eV": {"HSE06": -0.7, "r2SCAN": -0.69, "r2SCAN_in_the_large_cell": -0.68}}, {"reaction": "C_Si(0) + P_Si(+1) + e⁻ → C_Si–P_Si(0)", "binding_eV": {"HSE06": -0.18}}, {"reaction": "C_Si(0) + P_Si(+1) + 2 e⁻ → C_Si–P_Si(-1)", "binding_eV": {"HSE06": 0.1}}], "by_fermi_level_in_HSE06": [{"fermi_level": "the valence band's top", "reaction": "C_Si(0) + P_Si(+1) → C_Si–P_Si(+1)", "binding_eV": {"HSE06": -0.7}}, {"fermi_level": "mid-gap", "reaction": "C_Si(0) + P_Si(+1) → C_Si–P_Si(+1)", "binding_eV": {"HSE06": -0.7}}, {"fermi_level": "the conduction band's bottom", "reaction": "C_Si(0) + P_Si(+1) + 2 e⁻ → C_Si–P_Si(-1)", "binding_eV": {"HSE06": 0.1}}], "between_neutral_defects_in_HSE06": {"binding_eV": {"HSE06": -0.18}, "with_their_carriers_in_the_crystal": ["P_Si(+1)"]}, "further_apart_in_r2SCAN": {"charge": 1, "about": "Some pairings beyond nearest neighbours, on the nearest pair's kinds of site, each relaxed once at its spin, with no search. A negative energy means that it's bound more strongly.", "pairings": [{"sites_apart_Å": 3.85, "energy_above_the_nearest_pair_eV": {"r2SCAN": -0.66}}, {"sites_apart_Å": 4.52, "energy_above_the_nearest_pair_eV": {"r2SCAN": -0.74}}, {"sites_apart_Å": 5.45, "energy_above_the_nearest_pair_eV": {"r2SCAN": -0.71}}]}}, "stable_charges_in_HSE06": [1, 0, -1], "charge_transition_levels": [{"transition": "(+1/0)", "above_valence_band_eV": {"HSE06": 0.63, "r2SCAN": 0.27, "r2SCAN_in_the_large_cell": 0.27}, "below_conduction_band_in_HSE06_eV": 0.51}, {"transition": "(0/-1)", "above_valence_band_eV": {"HSE06": 0.86, "r2SCAN": 0.62, "r2SCAN_in_the_large_cell": 0.6}, "below_conduction_band_in_HSE06_eV": 0.28}], "parts_alone": {"C_Si": {"stable_charges_in_HSE06": [0], "charge_transition_levels": []}, "P_Si": {"stable_charges_in_HSE06": [1], "charge_transition_levels": []}}, "states": [{"method": "HSE06, with r²SCAN's change to the finer mesh in its energy", "charge": 1, "stable_for_fermi_levels_eV": [0.0, 0.63], "net_spin_μB": 0, "structure": "One C lies on a 4-fold site of Si, with 1 P at 1.98 Å and 3 Si at 2.04 Å. One P lies 0.32 Å from a 4-fold site of Si, with 1 C at 1.98 Å and 3 Si at 2.40 Å. Those two atoms are 1.98 Å apart.", "energy_eV": {"HSE06": 267.128}, "of_which_Kumagai_Oba_correction_eV": 0.079, "nearest_atoms": ["C 0.57 0.57 -0.57", "P -0.57 -0.57 0.57", "Si 1.76 -0.58 -1.76", "Si 1.76 1.76 0.58", "Si -0.58 1.76 -1.76", "Si -2.04 0.61 2.04", "Si 0.61 -2.04 2.04", "Si -2.04 -2.04 -0.61"]}, {"method": "HSE06, with r²SCAN's change to the finer mesh in its energy", "charge": 0, "stable_for_fermi_levels_eV": [0.63, 0.86], "net_spin_μB": 1, "structure": "One P lies on a 4-fold site of Si, with 3 Si at 2.29 Å and 1 C at 2.95 Å. One C lies 0.57 Å from a 4-fold site of Si, with 3 Si at 1.91 to 1.92 Å. Those two atoms are 2.95 Å apart. Its largest moments, in μB, are 0.58 on C and 0.10 on P.", "energy_eV": {"HSE06": 267.757}, "of_which_Kumagai_Oba_correction_eV": 0, "nearest_atoms": ["P 0.85 -0.85 0.85", "C -0.85 0.85 -0.85", "Si -1.76 1.77 0.56", "Si -1.76 -0.56 -1.77", "Si 0.56 1.76 -1.76", "Si 2.20 -2.20 -0.42", "Si 2.20 0.42 2.20", "Si -0.42 -2.20 2.20"]}, {"method": "HSE06, with r²SCAN's change to the finer mesh in its energy", "charge": -1, "stable_for_fermi_levels_eV": [0.86, 1.14], "net_spin_μB": 0, "structure": "One P lies on a 4-fold site of Si, with 3 Si at 2.27 to 2.28 Å. One C lies 0.69 Å from a 4-fold site of Si, with 3 Si at 1.85 to 1.86 Å. Those two atoms are 3.13 Å apart.", "energy_eV": {"HSE06": 268.617}, "of_which_Kumagai_Oba_correction_eV": 0.126, "nearest_atoms": ["P 0.90 -0.91 -0.90", "C -0.90 0.91 0.90", "Si -1.74 1.75 -0.52", "Si 0.52 1.75 1.74", "Si -1.74 -0.52 1.74", "Si -0.38 -2.23 -2.23", "Si 2.23 -2.23 0.38", "Si 2.23 0.38 -2.23"]}], "search": {"charges_tried": [-3, -2, -1, 0, 1, 2, 3], "r2SCAN_relaxations_in_the_small_cell": 251, "r2SCAN_relaxations_in_the_main_cell": 14, "HSE06_relaxations": 5}, "host_crystal": {"lattice": "relaxed in r²SCAN", "primitive_cell_Å": ["0.0000 2.7221 -2.7221", "-2.7221 -2.7221 0.0000", "0.0000 2.7221 2.7221"], "atoms_Å": ["Si -2.0415 0.6805 -2.0416", "Si -0.6805 2.0416 2.0416"], "static_permittivity_in_r2SCAN_xx_yy_zz": [11.7, 11.7, 11.7], "supercells": {"small": {"atoms": 64, "nearest_image_Å": 10.9}, "main": {"atoms": 216, "nearest_image_Å": 16.3, "matrix": [[-3, -6, -3], [-3, 0, 3], [-3, 0, -3]], "k_point": [0.23, -0.23, -0.25]}, "large": {"atoms": 512, "nearest_image_Å": 21.8}}}, "run_times": ["search of many r²SCAN relaxations, four at a time, in the small cell, 10 runs (64 atoms): 269 to 928 s each on 16 vCPUs (AMD EPYC).", "r²SCAN relaxation, in the main cell, 18 runs: 70 to 261 s each on 8 vCPUs (AMD EPYC).", "HSE06 band edges, in the primitive cell (2 atoms): 7 s on 32 vCPUs (AMD EPYC).", "r²SCAN band edges, in the primitive cell, 2 runs (2 atoms): 6 to 14 s each on 32 vCPUs (AMD EPYC).", "HSE06 relaxation, in the main cell, 6 runs: 7 to 17 s each on one H100.", "r²SCAN single point, in the main cell on 2×2×2 k-points, 10 runs: 87 to 224 s each on 16 vCPUs (AMD EPYC).", "r²SCAN single point, in the main cell, 3 runs: 62 to 146 s each on 8 vCPUs (AMD EPYC, Intel Xeon).", "r²SCAN relaxation, in the large cell: 113 s on 32 vCPUs (AMD EPYC).", "r²SCAN relaxation, in the large cell, 3 runs: 9 to 15 s each on one H100."]}